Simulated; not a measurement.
{"series": "Loss of NEt2 from Al(NEt2)Z2 as a radical, in the gas", "what_changes": "the ligand Z, which stays", "about": "These values are gathered from the members' own records, and the series may have further members that aren't given here. A pair of members is compared in the methods that have both. The methods disagree on it if two put it in opposite orders, each by more than any stated margin, and it's otherwise too close to tell if one is within that margin. Signs are counted likewise. A percentage is null where the mean size is within the margin. Agreement between methods doesn't show that they're right.", "quantities": [{"quantity": "the reaction's enthalpy at 298 K, in kJ/mol", "methods_and_checks": ["Single points, in Gaussian bases, on PBE0-D3(BJ) structures, with shared vibrational and spin–orbit terms. CCSD(T) is in a triple-zeta basis, with MP2's correction to quadruple zeta. A member may never have been made. The check that follows covers only the members that are marked as within it. On 36 measured main-group bond enthalpies (nearly all to H, halogens or alkyls, and none of them to Ga or In), ωB97M-V is off by a mean of 10 kJ/mol (3.1%), and passes the marks that were set beforehand."], "members": [{"member": "AlH2(NEt2) (Z = H)", "ωB97M-V": 397.9, "PBE0-D3(BJ)": 371.0, "r²SCAN-D4": 363.4, "ωB97M(2)": 399.5, "CCSD(T)": 397.8}, {"member": "AlMe2(NEt2) (Z = Me)", "ωB97M-V": 399.0, "PBE0-D3(BJ)": 369.5, "r²SCAN-D4": 361.8, "ωB97M(2)": 399.2, "CCSD(T)": 398.8}, {"member": "AlCl2(NEt2) (Z = Cl)", "ωB97M-V": 389.3, "PBE0-D3(BJ)": 363.0, "r²SCAN-D4": 353.5, "ωB97M(2)": 389.8, "CCSD(T)": 391.7}, {"member": "Al(NEt2)3 (Z = NEt2, diethylamido)", "ωB97M-V": 396.6, "PBE0-D3(BJ)": 362.0, "r²SCAN-D4": 349.5, "ωB97M(2)": 387.1, "CCSD(T)": 386.0}], "agreement": {"margin": 4.0, "all methods": {"on_each_member's_sign": {"agree": 4, "disagree": 0}, "on_each_pair's_order": {"agree": 2, "disagree": 1, "too_close_to_tell": 3}}, "PBE0-D3(BJ) against ωB97M-V": {"on_each_member's_sign": {"agree": 4, "disagree": 0}, "on_each_pair's_order": {"agree": 2, "disagree": 0, "too_close_to_tell": 4}, "mean_difference": -29.3, "mean_absolute_difference_as_percent_of_the_mean_size": 7.4, "mean_absolute_difference_in_changes_between_members_as_percent_of_their_mean_size": 90.5}, "r²SCAN-D4 against ωB97M-V": {"on_each_member's_sign": {"agree": 4, "disagree": 0}, "on_each_pair's_order": {"agree": 2, "disagree": 0, "too_close_to_tell": 4}, "mean_difference": -38.7, "mean_absolute_difference_as_percent_of_the_mean_size": 9.8, "mean_absolute_difference_in_changes_between_members_as_percent_of_their_mean_size": 128.9}, "ωB97M(2) against ωB97M-V": {"on_each_member's_sign": {"agree": 4, "disagree": 0}, "on_each_pair's_order": {"agree": 2, "disagree": 0, "too_close_to_tell": 4}, "mean_difference": -1.8, "mean_absolute_difference_as_percent_of_the_mean_size": 0.7, "mean_absolute_difference_in_changes_between_members_as_percent_of_their_mean_size": 110.5}, "CCSD(T) against ωB97M-V": {"on_each_member's_sign": {"agree": 4, "disagree": 0}, "on_each_pair's_order": {"agree": 2, "disagree": 1, "too_close_to_tell": 3}, "mean_difference": -2.12, "mean_absolute_difference_as_percent_of_the_mean_size": 0.8, "mean_absolute_difference_in_changes_between_members_as_percent_of_their_mean_size": 128.6}}}, {"quantity": "the length of the bond that breaks, in Å", "methods_and_checks": ["Relaxed in PBE0-D3(BJ), in the DFT code. On 33 measured gas-phase bond lengths, PBE0-D3(BJ) is off by a mean of 0.009 Å (0.5%), and passes the marks that were set beforehand."], "members": [{"member": "AlH2(NEt2) (Z = H)", "PBE0-D3(BJ)": 1.772}, {"member": "AlMe2(NEt2) (Z = Me)", "PBE0-D3(BJ)": 1.782}, {"member": "AlCl2(NEt2) (Z = Cl)", "PBE0-D3(BJ)": 1.752}, {"member": "Al(NEt2)3 (Z = NEt2, diethylamido)", "PBE0-D3(BJ)": 1.788}]}]}